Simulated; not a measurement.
{"formula": "Zr3NiPt2Zn3", "space_group": "P-62m", "property": "relaxed structure and formation energy", "method": {"name": "r²SCAN", "program": "dft", "known_error": "On alloys and other crystals with few anions or none in our tests, it missed measured formation enthalpies by 0.05 eV per atom and volumes by 1.5% on average. Its competing phases and elements may have used any of our builds. Put on one zero, their energies agreed within 0.13 meV per atom in nine of ten, but about one magnetic run in fifty ended in another state."}, "notes": ["A learned potential took the relaxation's first steps, and DFT finished it. No distortion of lower symmetry was looked for, except any that an order of spins or orbitals brings, so the crystal may be unstable against one.", "The values with spin–orbit coupling rest on a further run, with no atom moved. All the others leave it out.", "The hull is built from a list of measured and predicted phases of these elements, in the same method. Most of those were relaxed by a learned potential and then loosely by DFT, which in a few left the potential's cell as it was.", "In our tests the cohesive energies of 22 transition metals missed by 0.4 eV per atom on average, and a compound carries its elements' errors in proportion.", "The states at the Fermi level are averaged over about 0.1 eV.", "The formation energy is relative to ω-Zr (lower in r²SCAN than its usual form), ferromagnetic fcc Ni, fcc Pt and hcp Zn.", "Our list of phases has no other structure of this formula, so none was compared."], "values": {"formation_energy_eV_per_atom": -0.75, "energy_above_hull_meV_per_atom": 9, "cohesive_energy_eV_per_atom": 4.92, "band_gap_eV": 0.0, "states_at_fermi_level_per_eV_per_atom": 0.6, "unenhanced_sommerfeld_coefficient_mJ_per_K2_per_mol_of_atoms": 1.42, "density_g_per_cm3": 10.1, "volume_Å3_per_atom": 16.78, "magnetic_order": "none", "formation_energy_with_spin_orbit_eV_per_atom": -0.752, "band_gap_with_spin_orbit_eV": 0.0, "states_at_fermi_level_with_spin_orbit_per_eV_per_atom": 0.57, "dimensions_of_bonding": 3, "is_polar": false, "nearest_neighbours_Å": {"Ni–Zn": 2.48, "Pt–Zn": 2.7, "Zr–Pt": 2.78}, "neighbours": {"Zr": "4 Pt at 2.78 Å, 1 Ni at 2.80 Å, 6 Zn (4 at 3.01 and 2 at 3.06 Å) and 2 Zr at 3.50 Å", "Ni": "6 Zn at 2.48 Å and 3 Zr at 2.80 Å", "Pt": "3 Zn at 2.70 Å and 6 Zr at 2.78 Å", "Zn": "2 Ni at 2.48 Å, 2 Pt at 2.70 Å, 6 Zr (4 at 3.01 and 2 at 3.06 Å) and 2 Zn at 3.03 Å"}, "shortest_distances_of_other_pairs_Å": {"Ni–Ni": 3.5, "Pt–Pt": 3.5}, "lowest_mixture_of_other_formulas": [{"formula": "ZrPtZn", "space_group": "Cmcm", "share_of_atoms": 0.667, "formation_energy_eV_per_atom": -0.914, "structure_is_from": "Alexandria"}, {"formula": "ZrNiZn", "space_group": "P-62m", "share_of_atoms": 0.333, "formation_energy_eV_per_atom": -0.448, "structure_is_from": "OQMD"}], "energy_above_that_mixture_meV_per_atom": 9}, "structure": {"cell": {"a": 7.057, "c": 3.502}, "sites": [["Zr", "3f", 0.3969, 0, 0], ["Ni", "1a", 0, 0, 0], ["Pt", "2d", "1/3", "2/3", 0.5], ["Zn", "3g", 0.752, 0, 0.5]], "relaxed_in": "r²SCAN", "before_relaxation": {"source": "a calculated one from the Open Quantum Materials Database", "space_group": "P-62m", "cell": {"a": 7.098, "c": 3.529}, "sites": [["Zr", "3f", 0.3976, 0, 0], ["Ni", "1a", 0, 0, 0], ["Pt", "2d", "1/3", "2/3", 0.5], ["Zn", "3g", 0.7515, 0, 0.5]]}}, "notes_on_the_results": {"notes": ["No lower state came from starting with parallel or opposed spins."]}, "run_times": {"relaxation_and_ground_state": ["The learned potential PET-OMat, first guess at the structure, which DFT may not use (9 atoms): 8 s on 4 vCPUs (AMD EPYC).", "r²SCAN single point, 9 runs: from 9 s (9 atoms, 250 k-points, light settings) to 30 s (18 atoms, 5×5×5 k-mesh, spin-polarised, light settings) on 4 vCPUs (AMD EPYC), summing to 2.7 min.", "r²SCAN single point, 3 runs (18 atoms, 180 k-points, spin-polarised, light settings): 24 to 38 s each on 16 vCPUs (AMD EPYC), summing to 87 s.", "r²SCAN relaxation (9 atoms, 297 k-points, 7 steps): 28 s on 4 vCPUs (AMD EPYC).", "r²SCAN relaxation (9 atoms, 686 k-points, 4 steps): 11 s on 16 vCPUs (AMD EPYC).", "r²SCAN single point with band energies (9 atoms, 396 k-points, bands at 158 k-points): 12 s on 16 vCPUs (AMD EPYC).", "r²SCAN single point with density of states (9 atoms, 128 k-points, 1,024-point k-mesh for the density of states): 19 s on 4 vCPUs (AMD EPYC).", "r²SCAN+SOC single point with density of states (9 atoms, 128 k-points, 1,024-point k-mesh for the density of states): 22 s on 16 vCPUs (AMD EPYC).", "Together these used 50 vCPU-minutes."]}}